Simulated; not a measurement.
{"formula": "Y4ZrN5", "space_group": "I4/m", "property": "Raman spectrum", "method": {"name": "harmonic modes at Γ, from force constants by perturbation theory in r²SCAN", "program": "The DFT code, with our own scripts for the modes and their symmetries", "known_error": "In our tests on 8 metals, half of 23 measured Raman lines were met within 2.1%, but three were 13 to 15% off."}, "notes": ["Only a few kinds of bond are examined in naming a mode's motion, so it may also stretch others.", "The lines' areas aren't calculated.", "The k-points can move a metal's low modes far: in our tests a denser mesh raised one by half in one metal, and made a large imaginary one real in another."], "caution": "Some of these results are doubtful; see the notes after them.", "structure": {"cell": {"a": 7.617, "c": 4.824}, "sites": [["Y", "8h", 0.2008, 0.3996, 0], ["Zr", "2a", 0, 0, 0], ["N", "2b", 0, 0, 0.5], ["N", "8h", 0.0953, 0.7132, 0]], "relaxed_in": "r²SCAN", "starting_structure": "a calculated one from the Alexandria database"}, "values": {"lines_allowed_by_symmetry": 10, "strongest_line_cm-1": null, "strongest_line_percent_of_area": null, "strongest_line_efficiency_1e-9_per_cm_per_sr": null, "total_efficiency_1e-9_per_cm_per_sr": null, "lines": [{"frequency_cm-1": 181, "symmetry": "Ag", "kinetic_energy_and_motion": "Y 100%"}, {"frequency_cm-1": 194, "symmetry": "Bg", "kinetic_energy_and_motion": "Y 100%"}, {"frequency_cm-1": 211, "symmetry": "Eg", "kinetic_energy_and_motion": "Y 100%"}, {"frequency_cm-1": 236, "symmetry": "Bg", "kinetic_energy_and_motion": "Y 97%"}, {"frequency_cm-1": 249, "symmetry": "Ag", "kinetic_energy_and_motion": "Y 100%"}, {"frequency_cm-1": 383, "symmetry": "Bg", "kinetic_energy_and_motion": "N 97%; stretches Zr–N and Y–N"}, {"frequency_cm-1": 422, "symmetry": "Eg", "kinetic_energy_and_motion": "N 100%; stretches Y–N"}, {"frequency_cm-1": 435, "symmetry": "Ag", "kinetic_energy_and_motion": "N 100%; stretches Y–N"}, {"frequency_cm-1": 480, "symmetry": "Ag", "kinetic_energy_and_motion": "N 100%; stretches Zr–N and Y–N"}, {"frequency_cm-1": 499, "symmetry": "Bg", "kinetic_energy_and_motion": "N 100%; stretches Y–N"}], "optical_modes_by_where_symmetry_allows_them": {"Raman": "4Ag + 4Bg + 2Eg", "infrared": "3Au + 5Eu", "neither Raman nor infrared": "2Bu"}}, "ground_state": {"method": "r²SCAN", "program": "dft", "energy_above_hull_meV_per_atom": 9, "magnetic_order": "none"}, "notes_on_the_results": {"notes": ["In r²SCAN the crystal has no gap, so any laser would be in resonance.", "A separate calculation of its harmonic spectrum, by frozen waves, found no imaginary mode at its own wavevectors."]}, "run_times": {"this_property": ["r²SCAN DFPT Γ-point phonons with their ground state (10 atoms, 640 k-points): 6.6 min on 16 vCPUs (AMD EPYC)."]}}